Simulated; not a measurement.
{"formula": "BaAg2Se2", "space_group": "P-3m1", "property": "band gap under pressure", "method": {"name": "r²SCAN+rVV10, from cells of slightly less and more volume with the shape and atoms relaxed, at 0 K", "program": "dft", "known_error": "In our tests of r²SCAN on nine mostly stiff crystals without moments, the gap's dE/d ln V was on average 1.0 eV from the measured one and its dE/dP 7 meV per GPa, though a soft crystal's error per GPa can be many times that."}, "notes": ["The remaining notes are on the crystal's structure and ground state.", "r²SCAN+rVV10 puts Cu's and Ag's filled d levels too high, so such a compound's gap is typically 0.6 to 1.1 eV too narrow, and can close."], "caution": "Some of these results are doubtful; see the notes after them.", "structure": {"cell": {"a": 4.512, "c": 7.425}, "sites": [["Ag", "2d", "1/3", "2/3", 0.3744], ["Ba", "1a", 0, 0, 0], ["Se", "2d", "1/3", "2/3", 0.7434]], "relaxed_in": "r²SCAN+rVV10", "starting_structure": "a calculated one from the Alexandria database"}, "values": {"gap_slope_with_pressure_meV_per_GPa": 28.6, "gap_slope_with_log_volume_eV": -1.5, "least_direct_gap_slope_with_log_volume_eV": -1.5, "hydrostatic_bulk_modulus_GPa": 52.6}, "ground_state": {"method": "r²SCAN+rVV10", "program": "dft", "energy_above_hull_meV_per_atom": 18, "band_gap_eV": 1.08, "magnetic_order": "none"}, "notes_on_the_results": {"notes": ["With 2% less and more volume (steps of 0.02 in ln V), and the shape and atoms relaxed, the pressure changes by +1.10 and −1.00 GPa, which is a bulk modulus of 52.6 GPa. Each 1% of volume changes a by 0.34% and c by 0.32%.", "The r²SCAN+rVV10 gap changes by +31 meV when squeezed and by −30 meV when stretched, so dE/d ln V is −1.50 eV and dE/dP is 28.6 meV per GPa.", "The gap stays direct, so the least direct gap has nearly the same slope.", "In this method a strain lowers the structure's energy, so it is mechanically unstable, and these results are for it with its symmetry kept.", "The remaining notes are on the crystal's structure and ground state.", "The crystal lies 18 meV per atom above another structure of this formula, one built by analogy with a form of BaAg₂Te₂, in space group Pnma."]}, "run_times": {"this_property": ["r²SCAN+rVV10 relaxation in a fixed cell, 5 runs (5 atoms, 320 k-points): from 10 s (1 step) to 19 s (4 steps) on 4 vCPUs (AMD EPYC), summing to 68 s.", "r²SCAN+rVV10 single point with band energies, 3 runs (5 atoms, 75 k-points, bands at 46 k-points): 8 to 10 s each on 4 vCPUs (AMD EPYC), summing to 27 s.", "Together these used 6.3 vCPU-minutes."]}}